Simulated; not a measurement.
{"formula": "Ti2NbCo", "space_group": "P4/mmm", "property": "magnetic moments under pressure", "method": {"name": "r²SCAN, from cells of slightly less and more volume with the shape and atoms relaxed, at 0 K", "program": "dft", "known_error": "In our tests of r²SCAN on three strongly magnetic metals, the net moment's fall with pressure was within 12% of the measured one in two of them, but three times too small in YFe₂, and in 29 crystals whose d ln m/d ln V was 1 or more, another meta-GGA found no magnetic order in half, and typically differed by a factor of two in the rest."}, "notes": ["The remaining notes are on the crystal's structure and ground state.", "r²SCAN puts the magnetic metals Cr, Fe and Co too low in energy beside many of their compounds, so one that has been made can seem unstable, most of all where that element is among its competing phases.", "r²SCAN can give a metal moments that are too large, or that the real one lacks, and can choose the wrong order."], "structure": {"cell": {"a": 2.971, "c": 7.022}, "sites": [["Ti", "2g", 0, 0, 0.2863], ["Nb", "1c", 0.5, 0.5, 0], ["Co", "1d", 0.5, 0.5, 0.5]], "relaxed_in": "r²SCAN", "starting_structure": "a calculated one from the Alexandria database"}, "values": {"log_moment_slope_with_log_volume": 1.86, "hydrostatic_bulk_modulus_GPa": 146}, "ground_state": {"method": "r²SCAN", "program": "dft", "energy_above_hull_meV_per_atom": 45, "magnetic_order": "ferromagnetic"}, "notes_on_the_results": {"notes": ["With 2% less and more volume (steps of 0.02 in ln V), and the shape and atoms relaxed, in the same magnetic order, the pressure changes by +2.99 and −2.83 GPa, which is a bulk modulus of 146 GPa. Each 1% of volume changes a by 0.17% and c by 0.65%.", "The integral of the spin density's size, which is 0.48 μB per atom, changes by −3.44% when squeezed and by +4.01% when stretched, so d ln m/d ln V is 1.86. The net moment changes by −0.041 and +0.028 μB per formula unit."]}, "run_times": {"this_property": ["r²SCAN relaxation in a fixed cell, 7 runs (4 atoms, 3,388 k-points, spin-polarised): from 9 s (1 step) to 26 s (3 steps) on 16 vCPUs, summing to 1.8 min."]}}